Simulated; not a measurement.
{"formula": "Ba3Sc2TeO9", "space_group": "P6_3mc", "property": "Seebeck coefficient against doping and temperature", "of": {"carriers": "electrons"}, "method": {"name": "Boltzmann equation at a constant relaxation time, on r²SCAN's bands with spin–orbit coupling", "program": "The DFT code and BoltzTraP2 26.3.1", "known_error": "In our only tests with gaps over 1 eV in r²SCAN, on three oxides and TiCoSb, whose gaps reach 2.2 eV, it fell short of all 14 measured coefficients, typically by a third. Our checks add no k-points between the lines that a note describes, so a value can occasionally be off by several times what they show, above all where many bands cross near an edge, as in a supercell."}, "notes": ["Each mass is that of one parabolic band with as many electrons and the same conductivity or Seebeck coefficient.", "The values without an axis are for grains of all orientations side by side.", "While one sign of carrier conducts, the coefficient depends on how the relaxation time changes with energy, and not on its length. The second set of values has scattering in proportion to the density of states, which in doped crystals missed measurements by more, nearly always falling short, and sometimes had the wrong sign.", "The highest power factor is sought among the dopings of 10¹⁷ to 10²¹ per cm³ that give the coefficient the carriers' own sign, and leave the Fermi level within 0.5 eV of the gap.", "Doping only moves the Fermi level in the static crystal's bands, which is crude at 10²¹ per cm³. Phonon drag and polarons are left out, and whether the crystal can be so doped or so heated isn't calculated.", "The remaining notes are on the crystal's structure and ground state.", "The gap in r²SCAN is typically 20 to 30% too narrow, by our tests."], "values": {"net_doping_per_cm3": [1e+18, 1e+19, 1e+20, 1e+21], "seebeck_coefficient_microvolt_per_K": {"300 K": [-486, -291, -120, -26], "600 K": [-580, -383, -195, -50], "900 K": [-636, -438, -245, -73]}, "seebeck_coefficient_with_scattering_by_density_of_states_microvolt_per_K": {"300 K": [-432, -238, null, 27], "600 K": [-518, -320, -132, 22], "900 K": [-574, -376, -181, -4]}, "seebeck_coefficient_by_axis_microvolt_per_K": {"a": {"300 K": [-487, -292, -122, -34], "600 K": [-586, -389, -202, -61], "900 K": [-645, -447, -254, -83]}, "c": {"300 K": [-484, -289, null, null], "600 K": [null, null, null, null], "900 K": [null, null, null, null]}}, "conductivity_over_relaxation_time_1e18_per_ohm_m_s": {"300 K": [0.027, 0.26, 2.4, 12], "600 K": [0.021, 0.21, 1.9, 9.9], "900 K": [0.015, 0.14, 1.3, 7.7]}, "conductivity_over_relaxation_time_by_axis_1e18_per_ohm_m_s": {"a": {"300 K": [0.026, 0.25, 2.3, 13], "600 K": [0.021, 0.2, 1.9, 11], "900 K": [0.015, 0.15, 1.4, 8.6]}, "c": {"300 K": [0.028, 0.28, null, null], "600 K": [null, null, null, null], "900 K": [null, null, null, null]}}, "fermi_level_above_the_conduction_band_bottom_eV": {"300 K": [-0.08, -0.02, 0.07, 0.26], "600 K": [-0.23, -0.11, 0.03, 0.23], "900 K": [-0.41, -0.23, -0.04, 0.19]}, "conductivity_mass_in_electron_masses": {"300 K": [1.1, 1.1, 1.2, 2.4], "600 K": [1.4, 1.4, 1.5, 2.9], "900 K": [1.9, 1.9, 2.1, 3.6]}, "seebeck_mass_in_electron_masses": {"300 K": [0.95, 0.95, 0.97, 0.87], "600 K": [0.98, 0.98, 0.99, 0.84], "900 K": [1.0, 1.0, 1.0, 0.84]}, "highest_power_factor_over_relaxation_time_1e10_W_per_m_K2_s": {"300 K": 3.5, "600 K": 7.4, "900 K": 9.0}, "doping_at_that_power_factor_per_cm3": {"300 K": 7e+19, "600 K": 1e+20, "900 K": 2e+20}, "seebeck_coefficient_at_that_power_factor_microvolt_per_K": {"300 K": -142, "600 K": -166, "900 K": -184}, "gap_of_these_bands_eV": 3.98}, "structure": {"cell": {"a": 5.89, "c": 14.598}, "sites": [["Ba", "2a", 0, 0, 0], ["Ba", "2b", "1/3", "2/3", 0.1515], ["Ba", "2b", "1/3", "2/3", 0.836], ["Sc", "2a", 0, 0, 0.2405], ["Sc", "2b", "1/3", "2/3", 0.5986], ["Te", "2b", "1/3", "2/3", 0.4018], ["O", "6c", 0.1631, 0.8369, 0.6629], ["O", "6c", 0.1765, 0.8235, 0.3286], ["O", "6c", 0.4838, 0.5162, 0.4839]], "relaxed_in": "r²SCAN", "starting_structure": "a guess, made by putting other elements into another crystal's structure, and relaxing or resizing it with learned potentials"}, "ground_state": {"method": "r²SCAN", "program": "dft", "energy_above_hull_meV_per_atom": 0, "magnetic_order": "none"}, "notes_on_the_results": {"notes": ["The bands have a gap of 3.98 eV, against a gap of 3.98 eV without spin–orbit coupling.", "The sums count the calculated bands' states within 1.2 eV of the band edges, with BoltzTraP2's limit on the Fermi function's argument (fd._FD_XMAX) set to 60. For the second set, our script finds the mean squared velocity at each energy in bins of 0.005 meV, on up to eight randomly shifted k-meshes.", "BoltzTraP2 interpolated the bands from 63 k-points that symmetry leaves distinct, and misses further points near the edges by about 2 meV. The crystal's lattice planes lie up to 14.6 Å apart, so each k-point near a band edge was put on a line of 12 across the zone, at right angles to those planes. As a check, the sums were repeated with lines of half as many, and with a Fourier series that is smoother from one line to the next, each time with other random shifts. That changes the given tables of Seebeck coefficients and conductivities by 4% or less, with a coefficient's size taken as at least 86 μV/K and at most 500. Any that it changes by over 5%, or doesn't give, is null, as is an axis's coefficient wherever its conductivity is. So is any mass or power factor that rests on one, or itself changes by over 10%, or whose best doping isn't settled."]}, "run_times": {"this_property": ["r²SCAN+SOC single point with band energies, 2 runs (30 atoms, 32 k-points): 1.8 min (bands at 27 k-points) and 2.0 min (bands at 16 k-points) on 16 vCPUs (Intel Xeon).", "r²SCAN+SOC single point with band energies (30 atoms, 32 k-points, bands at 50 k-points): 6.2 min on 16 vCPUs (Intel Xeon).", "BoltzTraP2, band interpolation and Boltzmann transport, 3 runs (30 atoms, 50 bands): from 36 s (36 irreducible k-points) to 38 s (63 irreducible k-points) on 4 vCPUs (AMD EPYC), summing to 1.9 min.", "Together these used 2.8 vCPU-hours."]}}